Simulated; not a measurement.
{"formula": "BaGd2O4", "space_group": "Pnma", "property": "Raman spectrum", "method": {"name": "harmonic modes at Γ, from force constants by displacements in r²SCAN, and Raman tensors by perturbation theory in PBEsol, with Placzek's formula for a powder's areas at 532 nm and 300 K, off resonance", "program": "The DFT code, with our own scripts for the modes, their symmetries and their areas", "known_error": "In our tests on 11 magnets with a gap, ten of them with a U, half of 62 measured Raman lines were met within 1.2%, and nine in ten within 3.8%."}, "notes": ["Strongest means of largest area. Widths aren't calculated, and a narrow line may stand taller.", "At third order the DFT code takes a magnet only in a GGA without a U, whose gap is usually far too narrow, and the response may then be several times too large. So the lines' areas, the permittivity and any longitudinal frequency are unsettled, and nothing that rests on them counts as a value.", "Scattering by magnons is left out.", "The remaining notes are on the crystal's structure and ground state.", "The gap in r²SCAN is typically 20 to 30% too narrow, by our tests.", "r²SCAN can choose the wrong magnetic order, or give one to a crystal that really has none."], "caution": "Some of these results are doubtful; see the notes after them.", "values": {"lines_allowed_by_symmetry": 42, "strongest_line_cm-1": null, "strongest_line_percent_of_area": null, "strongest_line_efficiency_1e-9_per_cm_per_sr": null, "total_efficiency_1e-9_per_cm_per_sr": null, "lines": [{"frequency_cm-1": 58, "symmetry": "B1g", "area_percent_of_strongest": null, "kinetic_energy_and_motion": "Ba 87%"}, {"frequency_cm-1": 64, "symmetry": "B3g", "area_percent_of_strongest": null, "kinetic_energy_and_motion": "Ba 98%"}, {"frequency_cm-1": 64, "symmetry": "Ag", "area_percent_of_strongest": null, "kinetic_energy_and_motion": "Gd 69%, Ba 23%"}, {"frequency_cm-1": 75, "symmetry": "B1g", "area_percent_of_strongest": null, "kinetic_energy_and_motion": "Gd 95%"}, {"frequency_cm-1": 81, "symmetry": "B3g", "area_percent_of_strongest": null, "kinetic_energy_and_motion": "Gd 96%"}, {"frequency_cm-1": 87, "symmetry": "B2g", "area_percent_of_strongest": null, "kinetic_energy_and_motion": "Gd 57%, Ba 40%"}, {"frequency_cm-1": 88, "symmetry": "Ag", "area_percent_of_strongest": null, "kinetic_energy_and_motion": "Ba 81%, Gd 18%"}, {"frequency_cm-1": 91, "symmetry": "B3g", "area_percent_of_strongest": null, "kinetic_energy_and_motion": "Gd 97%"}, {"frequency_cm-1": 98, "symmetry": "B2g", "area_percent_of_strongest": null, "kinetic_energy_and_motion": "Ba 50%, Gd 48%"}, {"frequency_cm-1": 98, "symmetry": "B1g", "area_percent_of_strongest": null, "kinetic_energy_and_motion": "Gd 86%"}, {"frequency_cm-1": 107, "symmetry": "Ag", "area_percent_of_strongest": null, "kinetic_energy_and_motion": "Ba 56%, Gd 40%"}, {"frequency_cm-1": 124, "symmetry": "B2g", "area_percent_of_strongest": null, "kinetic_energy_and_motion": "Gd 43%, Ba 39%, O 18%"}, {"frequency_cm-1": 148, "symmetry": "Ag", "area_percent_of_strongest": null, "kinetic_energy_and_motion": "Gd 84%"}, {"frequency_cm-1": 153, "symmetry": "B2g", "area_percent_of_strongest": null, "kinetic_energy_and_motion": "Ba 54%, Gd 40%"}, {"frequency_cm-1": 161, "symmetry": "Ag", "area_percent_of_strongest": null, "kinetic_energy_and_motion": "Gd 66%, O 24%"}, {"frequency_cm-1": 161, "symmetry": "B2g", "area_percent_of_strongest": null, "kinetic_energy_and_motion": "Gd 76%, O 20%"}, {"frequency_cm-1": 177, "symmetry": "Ag", "area_percent_of_strongest": null, "kinetic_energy_and_motion": "Gd 51%, O 38%"}, {"frequency_cm-1": 181, "symmetry": "B2g", "area_percent_of_strongest": null, "kinetic_energy_and_motion": "Gd 74%, O 18%"}, {"frequency_cm-1": 192, "symmetry": "B2g", "area_percent_of_strongest": null, "kinetic_energy_and_motion": "O 61%, Gd 37%"}, {"frequency_cm-1": 218, "symmetry": "Ag", "area_percent_of_strongest": null, "kinetic_energy_and_motion": "O 56%, Gd 34%"}, {"frequency_cm-1": 258, "symmetry": "Ag", "area_percent_of_strongest": null, "kinetic_energy_and_motion": "O 66%, Gd 29%"}, {"frequency_cm-1": 264, "symmetry": "B1g", "area_percent_of_strongest": null, "kinetic_energy_and_motion": "O 96%; stretches Gd–O"}, {"frequency_cm-1": 272, "symmetry": "B3g", "area_percent_of_strongest": null, "kinetic_energy_and_motion": "O 97%; stretches Gd–O"}, {"frequency_cm-1": 286, "symmetry": "B2g", "area_percent_of_strongest": null, "kinetic_energy_and_motion": "O 94%; stretches Gd–O"}, {"frequency_cm-1": 291, "symmetry": "B3g", "area_percent_of_strongest": null, "kinetic_energy_and_motion": "O 99%; stretches Gd–O"}, {"frequency_cm-1": 295, "symmetry": "B1g", "area_percent_of_strongest": null, "kinetic_energy_and_motion": "O 99%; stretches Gd–O"}, {"frequency_cm-1": 298, "symmetry": "Ag", "area_percent_of_strongest": null, "kinetic_energy_and_motion": "O 99%; stretches Gd–O"}, {"frequency_cm-1": 310, "symmetry": "B2g", "area_percent_of_strongest": null, "kinetic_energy_and_motion": "O 97%; stretches Gd–O"}, {"frequency_cm-1": 336, "symmetry": "Ag", "area_percent_of_strongest": null, "kinetic_energy_and_motion": "O 97%; stretches Gd–O"}, {"frequency_cm-1": 343, "symmetry": "B3g", "area_percent_of_strongest": null, "kinetic_energy_and_motion": "O 100%; stretches Gd–O"}, {"frequency_cm-1": 345, "symmetry": "B1g", "area_percent_of_strongest": null, "kinetic_energy_and_motion": "O 100%; stretches Gd–O"}, {"frequency_cm-1": 349, "symmetry": "B2g", "area_percent_of_strongest": null, "kinetic_energy_and_motion": "O 95%"}, {"frequency_cm-1": 366, "symmetry": "B3g", "area_percent_of_strongest": null, "kinetic_energy_and_motion": "O 98%; stretches Gd–O"}, {"frequency_cm-1": 366, "symmetry": "B1g", "area_percent_of_strongest": null, "kinetic_energy_and_motion": "O 98%; stretches Gd–O"}, {"frequency_cm-1": 379, "symmetry": "Ag", "area_percent_of_strongest": null, "kinetic_energy_and_motion": "O 98%; stretches Gd–O"}, {"frequency_cm-1": 397, "symmetry": "B2g", "area_percent_of_strongest": null, "kinetic_energy_and_motion": "O 99%; stretches Gd–O"}, {"frequency_cm-1": 397, "symmetry": "Ag", "area_percent_of_strongest": null, "kinetic_energy_and_motion": "O 99%; stretches Gd–O"}, {"frequency_cm-1": 454, "symmetry": "Ag", "area_percent_of_strongest": null, "kinetic_energy_and_motion": "O 100%; stretches Gd–O"}, {"frequency_cm-1": 454, "symmetry": "B2g", "area_percent_of_strongest": null, "kinetic_energy_and_motion": "O 95%"}, {"frequency_cm-1": 523, "symmetry": "B2g", "area_percent_of_strongest": null, "kinetic_energy_and_motion": "O 96%; stretches Gd–O"}, {"frequency_cm-1": 560, "symmetry": "B2g", "area_percent_of_strongest": null, "kinetic_energy_and_motion": "O 97%; stretches Gd–O"}, {"frequency_cm-1": 562, "symmetry": "Ag", "area_percent_of_strongest": null, "kinetic_energy_and_motion": "O 98%; stretches Gd–O"}], "optical_modes_by_where_symmetry_allows_them": {"Raman": "14Ag + 7B1g + 14B2g + 7B3g", "infrared": "13B1u + 6B2u + 13B3u", "neither Raman nor infrared": "7Au"}, "mean_electronic_permittivity_in_PBEsol": null}, "structure": {"cell": {"a": 10.499, "b": 3.514, "c": 12.26}, "sites": [["Ba", "4c", 0.2475, 0.25, 0.1484], ["Gd", "4c", 0.0759, 0.25, 0.3887], ["Gd", "4c", 0.0773, 0.25, 0.8898], ["O", "4c", 0.071, 0.25, 0.575], ["O", "4c", 0.2897, 0.25, 0.836], ["O", "4c", 0.3817, 0.25, 0.5187], ["O", "4c", 0.4826, 0.25, 0.2829]], "relaxed_in": "r²SCAN", "starting_structure": "a calculated one from the Materials Project"}, "ground_state": {"method": "r²SCAN", "program": "dft", "energy_above_hull_meV_per_atom": 0, "magnetic_order": "antiferromagnetic"}, "notes_on_the_results": {"notes": ["By the unsettled areas, the line of largest area, at 264 cm⁻¹ and of symmetry B1g, has an efficiency of 55.4 × 10⁻⁹ per cm and steradian, and 11% of the area of all the lines. Together, they have 504 in the same unit.", "The line at 379 cm⁻¹ is 86% as strong as the strongest, so a small error could make them change places.", "A separate calculation of its harmonic spectrum, by frozen waves, found no imaginary mode at its own wavevectors.", "The remaining notes are on the crystal's structure and ground state.", "An estimate puts this formula's other structure higher. It rests on a stored DFT result in the DFT code's r²SCAN."]}, "run_times": {"this_property": ["r²SCAN finite-difference Γ-point phonons with their ground state (28 atoms, 24 k-points, spin-polarised): 38 min on 16 vCPUs (AMD EPYC).", "PBEsol single point (28 atoms, 24 k-points, spin-polarised): 50 s on 4 vCPUs (AMD EPYC).", "PBEsol single point (28 atoms, 108 k-points, spin-polarised): 45 s on 16 vCPUs (AMD EPYC).", "PBEsol DFPT Raman tensors and χ⁽²⁾ with their ground state (28 atoms, 20 k-points, 160-point k-mesh for the field's response in a reduced basis, spin-polarised): 41 min on 32 vCPUs (AMD EPYC).", "PBEsol single point with band energies, 2 runs (28 atoms, 108 k-points, spin-polarised): 41 s (bands at 4 k-points) and 93 s (bands at 52 k-points) on 16 vCPUs (AMD EPYC).", "Together these used 33 vCPU-hours."]}}